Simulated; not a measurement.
{"formula": "Ba3AsN", "space_group": "C2/m", "property": "surface energy and band edges", "of": {"face": "(0 0 1)", "terminations": ["Ba, with N at 1.31 Å beneath it as cut", "As, with 2 Ba at 0.15 Å beneath it as cut"]}, "method": {"name": "r²SCAN+rVV10 on a slab", "program": "dft"}, "notes": ["The slab's two sides differ, so its energy and stress are their means, and any pair of numbers is in the order of the terminations.", "The slab is bare and stoichiometric. A learned potential (PET-OMat) chose its cut.", "The remaining notes are on the crystal's structure and ground state.", "The gap in r²SCAN+rVV10 is typically 20 to 30% too narrow, by our tests."], "caution": "Some of these results are doubtful; see the notes after them.", "values": {"mean_surface_energy_J_per_m2": null, "ionisation_energy_eV": null, "electron_affinity_eV": null}, "structure": {"cell": {"a": 12.582, "b": 7.268, "c": 6.623, "beta": 95.31}, "sites": [["Ba", "4i", 0.165, 0, 0.302], ["Ba", "8j", 0.0825, 0.2468, 0.7767], ["As", "4i", 0.335, 0, 0.7542], ["N", "2a", 0, 0, 0], ["N", "2c", 0, 0, 0.5]], "relaxed_in": "r²SCAN+rVV10", "starting_structure": "a calculated one from the Alexandria database", "slab": {"atoms": 30, "thickness_A": 19.8, "surface_cell": {"a": 7.26, "b": 7.26, "gamma": 120.0}}}, "ground_state": {"method": "r²SCAN+rVV10", "program": "dft", "energy_above_hull_meV_per_atom": 0, "magnetic_order": "none"}, "notes_on_the_results": {"notes": ["As cut, the slab has an electric field inside, from a polar cut or from charge that passes between its sides, and it wasn't relaxed. Another termination of this face needn't have one. Such a field tilts a slab's levels, and makes its energy depend on its thickness. So its figures are unreliable, and none is given as a value.", "The cut breaks 6.6 Ba–As (3.52 to 3.65 Å) and 6.6 Ba–N (2.70 to 2.75 Å) bonds per nm², besides 8.7 Ba–As (4.18 Å) contacts, for the two new faces together."], "on_the_method": {"known_error": "None applies, since it gives no value."}}, "run_times": {"this_property": ["The learned potential PET-OMat, first guess at the structure, which DFT may not use (10 atoms): 8 s on 4 vCPUs (Intel Xeon).", "The learned potential PET-OMat, screening and relaxations of candidate slabs, 4 runs (at most 128 atoms): from 44 s (1 face) to 5.8 min (12 faces) on 16 vCPUs (AMD EPYC), summing to 9.6 min.", "r²SCAN+rVV10 relaxation in a fixed cell, 4 runs (cell with vacuum): from 25 s (30 atoms, 9 k-points, 6 steps) to 78 s (40 atoms, 16 k-points, 6 steps) on 16 vCPUs (AMD EPYC), summing to 3.0 min.", "r²SCAN+rVV10 single point, 14 runs: from 10 s (30 atoms, 9 k-points, cell with vacuum) to 2.8 min (50 atoms, 48 k-points, cell with vacuum) on 16 vCPUs (AMD EPYC), summing to 9.9 min.", "r²SCAN+rVV10 single point, 4 runs (10 atoms): from 9 s (36 k-points) to 28 s (120 k-points) on 4 vCPUs (AMD EPYC), summing to 67 s.", "r²SCAN+rVV10 single point with band energies, 2 runs (40 atoms, 20 k-points, cell with vacuum): 59 s (bands at 16 k-points) and 77 s (bands at 20 k-points) on 16 vCPUs (AMD EPYC).", "r²SCAN+rVV10 single point with band energies, 2 runs (10 atoms, bands at 1 k-point): 8 s (36 k-points) and 9 s (50 k-points) on 4 vCPUs (AMD EPYC).", "HSE06 single point with band energies (10 atoms, 50 k-points, bands at 3 k-points): 18 s on 16 vCPUs (AMD EPYC).", "HSE06 single point, 2 runs (30 atoms, 9 k-points, cell with vacuum): 74 to 80 s each on 16 vCPUs (AMD EPYC).", "Together these used 7.5 vCPU-hours.", "These runs were for 5 cuts of its faces together."]}}